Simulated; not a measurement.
{"formula": "Li3ReH8", "space_group": "Cm", "property": "spin–orbit splittings at the band edges", "method": {"name": "r²SCAN with spin–orbit coupling", "program": "dft", "known_error": "In our tests on 11 semiconductors with no atom heavier than tellurium, r²SCAN's split-off energies were typically 5% under the measured ones (in Carrier and Wei, arXiv:cond-mat/0403409), while its gaps are usually too narrow, and its spin splittings have had only one test against measurement (Sakano et al., arXiv:1205.3005)."}, "notes": ["The bands, and so the gap, were made self-consistent with spin–orbit coupling, with no atom moved.", "Coordinates of k are in the reciprocal axes of the conventional cell.", "The remaining notes are on the crystal's structure and ground state.", "The gap in r²SCAN is typically 20 to 30% too narrow, by our tests."], "values": {"r²SCAN_gap_without_the_coupling_eV": 2.6, "r²SCAN_gap_with_the_coupling_eV": 2.54, "valence_top_at": "near k = (0.96, 0.01, −0.08)", "conduction_bottom_at": "near k = (0.73, 0.01, −0.67)", "valence_spin_splitting_meV": 23, "valence_spin_splitting_coefficient_α_eV_Å": 0.08, "conduction_spin_splitting_meV": 150}, "structure": {"cell": {"a": 7.961, "b": 6.481, "c": 4.883, "beta": 128.23}, "sites": [["Li", "2a", 0, 0, 0], ["Li", "4b", 0.0327, 0.289, 0.5349], ["Re", "2a", 0.7053, 0, 0.2014], ["H", "2a", 0.4626, 0, 0.8045], ["H", "2a", 0.4941, 0, 0.2103], ["H", "2a", 0.7312, 0, 0.8876], ["H", "2a", 0.9782, 0, 0.4035], ["H", "4b", 0.1857, 0.2443, 0.0858], ["H", "4b", 0.2979, 0.3437, 0.5465]], "relaxed_in": "r²SCAN", "starting_structure": "a guess, made by putting other elements into another crystal's structure, and relaxing or resizing it with learned potentials"}, "ground_state": {"method": "r²SCAN", "program": "dft", "energy_above_hull_meV_per_atom": 0, "magnetic_order": "none"}, "notes_on_the_results": {"notes": ["Without the coupling, neither edge is a threefold level that lies clear of the other bands, so no split-off energy is given.", "Spins at the valence edge: the band's two branches lie 23 meV apart. The edge lies 0.166 Å⁻¹ from the zone-boundary point k = (0, 1, 0), where time reversal makes them meet, and 5.7 meV higher than the band there. Near that point they part by 2αk, with a linear coefficient α of 0.08 eV Å roughly along [1 0 3], under 0.05 along [0 1 0], and next to nothing at right angles to both. The spins mix Rashba's pattern with Dresselhaus's. Their component along any one axis makes up at most 86% of their squared length, with each direction of k weighted by its splitting squared. Rashba's pattern makes up 46% of the spins' squared length, with the same weights.", "Spins at the conduction edge: the band's two branches lie 153 meV apart, with their spins along [0 1 0]. The edge is a valley away from the k-points at which time reversal makes them meet, so it has no linear coefficient. Of such points the band comes nearest to the edge at the zone-boundary point k = (0, 1, 0), 110 meV higher, near which its branches part by 2αk, with α of 0.24 eV Å roughly along [0 0 1], 0.14 along [0 1 0], and next to nothing at right angles to both."]}, "run_times": {"this_property": ["r²SCAN+SOC single point with band energies (12 atoms, 100 k-points, with a search for the band edges over many further k-points): 7 s on 16 vCPUs (Intel Xeon)."]}}